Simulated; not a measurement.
{"formula": "RbPdSe", "space_group": "C2/m", "property": "electric field gradients and quadrupole couplings", "method": {"name": "r²SCAN+rVV10", "program": "dft", "known_error": "In our tests on 74 crystals, 83 quadrupole couplings of various elements lay typically 10% from the measured ones, and within 25% four times in five, though small ones can be far off."}, "notes": ["The gradients are for atoms at rest. Vzz is the tensor's principal value of largest size. A coupling is the size of eQVzz/h, for the isotope's tabulated quadrupole moment Q (Stone, IAEA, INDC(NDS)-0833, 2021)."], "caution": "Some of these results are doubtful; see the notes after them.", "values": {"sites": {"Rb": {"Vzz_1e21_V_per_m2": -2.49, "asymmetry": 0.01, "Vzz_axis": "towards a neighbouring Se", "isotope": "87Rb", "quadrupole_coupling_size_MHz": 8.05, "highest_NQR_line_MHz": 4.03}, "Pd": {"Vzz_1e21_V_per_m2": null}, "Se": {"Vzz_1e21_V_per_m2": -26.3, "asymmetry": 0.15}}}, "structure": {"cell": {"a": 12.612, "b": 4.408, "c": 6.419, "beta": 106.77}, "sites": [["Rb", "4i", 0.1006, 0, 0.3026], ["Pd", "4i", 0.2053, 0, 0.885], ["Se", "4i", 0.3704, 0, 0.2343]], "relaxed_in": "r²SCAN+rVV10", "starting_structure": "a calculated one from the Alexandria database"}, "ground_state": {"method": "r²SCAN+rVV10", "program": "dft", "energy_above_hull_meV_per_atom": 82, "magnetic_order": "none"}, "notes_on_the_results": {"notes": ["In 10²¹ V/m², Vzz comes out as +5.14 (asymmetry 0.84) at Pd. That isn't given as a value, since it's what is left of large parts that cancel, on which our codes have disagreed.", "At Se, a coarser mesh of k-points may change the gradient by up to a quarter, or by 0.04 × 10²¹ V/m² where it is small.", "Where the asymmetry is near 1, Vzz's sign and axis say little.", "The remaining notes are on the crystal's structure and ground state.", "The crystal's relaxation began in space group P-1 with 6 atoms in the primitive cell, and ended within 0.03 Å of the higher symmetry of space group C2/m."]}, "run_times": {"this_property": ["r²SCAN+rVV10 single point with electric field gradients, 2 runs (6 atoms): 21 s (2,464 k-points) and 35 s (1,152 k-points) on 16 vCPUs."]}}